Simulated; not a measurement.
{"material": "amorphous SiO₂/largely crystalline HfO₂ with an oxide layer of 75% Gd and 25% Ra", "family": "dipole layers between amorphous silica and largely crystalline hafnia", "design": {"dopant": "Gd", "codopant": "Ra", "share": 25}, "added_cations_1e14_per_cm2": {"Gd": 5.44, "Ra": 1.81}, "method": "Learned potentials made this structure. NEP89 quenched the two films, and PET-MAD relaxed them, and then, with every mass set to 25 u, melted the middle of the stack at 5000 K, held it at 3200 K for 4.5 ps, cooled it to 1400 K in 9 ps and then to 100 K, and relaxed it. r²SCAN in VASP at 420 eV (PAW, Γ point, dipole correction) then relaxed it for up to 12 steps, towards 0.12 eV/Å. Atoms tagged 0 stayed where the potentials put them, and those tagged 2 moved as one body. A threshold shift is the vacuum step of a blank, which is the same stack with a layer of HfO₂, less this stack's. The learned potential is poor for open 4f shells, so it melted Y in place of Gd, and only the DFT relaxation tells the two apart. There Gd is trivalent, with its 4f electrons held in the core, so their levels are left out of the gap. Our DFT code has no PAW file of Eu, Gd or Yb with 4f in the core, so VASP calculated these cells. The undoped ones are our DFT code's.", "check_against_measurements": "This method missed its check: for six elements, differences between mean shifts were 0.32 V off, where 0.25 was allowed and predicting no change gives 0.44. That supports a large change's direction, and not its size. The other quantities are unchecked. Measured with Gd alone, in other stacks: about −0.35 V from a cap of unknown dose, though +0.11 V without the gate's silicon overlayer (Caraveo-Frescas et al., Applied Physics Letters, 2012). No measured shift was compared for Ra.", "limits": "There is no silicon channel, gate metal or fixed charge, and the layer was put at the interface by hand. The potentials have no explicit long-range electrostatics. PET-MAD's energies favour large dipoles more than r²SCAN's do, so it probably exaggerates differences between layers. The slab's free faces can set its gap. The melt's height is fixed by an assumed volume for each oxide, which the added thickness mostly repeats.", "note": "This is one small glass. Its step scatters from glass to glass by 0.6 to 1.2 V, depending on the layer, so only the mean of many is a prediction. A state's shares are of its weight inside VASP's PAW spheres, and another division would give other shares.", "zero_of_the_shifts": "The blank only adds HfO₂ to HfO₂, which should shift nothing, yet its vacuum step lies 0.26 ± 0.05 V from that of the stack with no layer, for an unknown cause. So the zero of these shifts is unsure by about that much, and those from the blank were mostly more negative than the measured ones.", "threshold_shift_of_all_cells_V": {"mean": -0.665, "standard_error": 0.073, "cells": 128, "mean_from_the_stack_with_no_layer": -0.4}, "r2SCAN": {"vacuum_step_hafnia_less_silica_eV": 1.574, "slab_gap_eV": 1.699, "highest_filled_state_shares": {"O": 0.81, "Si": 0.0, "Hf": 0.02, "Gd": 0.17, "Ra": 0.01}, "lowest_empty_state_shares": {"O": 0.57, "Si": 0.39, "Hf": 0.0, "Gd": 0.04, "Ra": 0.0}, "threshold_shift_V": -2.956, "largest_force_left_eV_per_angstrom": 0.658, "dopants": {"Gd": {"effective_coordination_number": 5.0, "oxygen_bond_angstrom": 2.251, "share_of_its_oxygens_on_Si": 0.37, "share_of_its_oxygens_on_Hf": 0.63}, "Ra": {"effective_coordination_number": 5.89, "oxygen_bond_angstrom": 2.733, "share_of_its_oxygens_on_Si": 0.38, "share_of_its_oxygens_on_Hf": 0.69}}, "Si_O_Si_bridges": 42, "oxygens_on_one_Si": 11, "O_O_bonds": 0}, "structure_from_the_learned_potentials": {"cell_angstrom": [10.5, 10.5, 30.0], "elements": "O O O O O O O O Si O Si O O O Si O Si O O Si O Si O O Si Si Si O O O Si O O O Si O Si O O O Si O O O O O O O O Si Si Si Si O Si O O O O Si O O Si O Si O Si O O O Si Si Hf O O Hf Hf O O O O Hf O O O O O Hf O Hf O O O O Hf O O Hf O Hf O Hf O O O O O O Hf O O O O Hf Hf Hf O Hf O O Hf O O O Hf O Hf O O O Hf Hf O O Hf O Hf O O O Hf O Hf O Gd O Ra O O O Gd O O O Gd O O Gd Ra Gd O Gd O", "tags": "0010101011011011001010000001111001010101011010001010001011110011101010112121222212122121111211212112121222112222121121221121221221221121111212111111111111111111111", "positions_angstrom": [[5.346, 7.885, 5.748], [6.791, 5.822, 6.149], [6.3, 8.218, 10.266], [0.037, 2.566, 6.964], [5.612, 7.09, 12.568], [3.437, 4.273, 8.383], [5.712, 3.711, 11.964], [1.665, 0.792, 5.996], [3.359, 9.552, 11.044], [6.848, 2.107, 10.179], [1.586, 2.216, 6.758], [6.967, 4.65, 9.794], [9.572, 10.026, 12.064], [2.336, 8.826, 7.494], [8.052, 1.575, 9.312], [1.86, 3.265, 10.334], [7.77, 0.373, 6.597], [4.191, 5.452, 6.124], [8.599, 2.068, 12.346], [1.474, 7.513, 7.971], [0.144, 0.895, 16.072], [8.383, 5.905, 6.418], [7.542, 0.557, 8.192], [5.347, 9.317, 7.944], [9.937, 8.491, 6.208], [5.214, 8.133, 9.059], [2.143, 9.734, 6.133], [0.573, 4.185, 12.377], [4.279, 5.776, 18.181], [3.839, 8.562, 9.824], [9.696, 1.118, 11.713], [5.153, 6.782, 8.144], [8.458, 3.424, 8.283], [2.928, 2.969, 12.787], [2.932, 2.97, 9.198], [3.203, 0.628, 10.932], [5.375, 6.476, 6.547], [8.023, 0.594, 16.768], [8.534, 5.994, 8.043], [2.073, 8.726, 11.617], [9.028, 3.075, 6.785], [5.166, 0.708, 16.934], [9.702, 4.821, 10.193], [8.937, 9.77, 6.298], [2.842, 6.152, 11.667], [9.098, 7.178, 5.671], [3.725, 9.862, 5.692], [1.899, 6.135, 7.191], [9.413, 1.229, 10.025], [8.52, 4.809, 9.154], [5.941, 8.473, 11.883], [2.922, 4.879, 6.952], [5.168, 9.394, 6.316], [10.449, 7.977, 7.662], [8.557, 9.395, 13.178], [0.84, 8.941, 5.429], [4.673, 9.542, 12.085], [0.706, 1.598, 12.011], [0.283, 6.746, 11.708], [1.56, 2.972, 11.913], [6.382, 10.398, 5.883], [2.355, 1.893, 8.144], [1.755, 7.192, 11.131], [4.487, 2.846, 9.936], [9.135, 1.002, 15.65], [8.192, 1.866, 6.089], [5.955, 3.486, 10.37], [2.261, 3.598, 6.16], [1.572, 7.166, 9.521], [8.988, 4.465, 5.934], [10.104, 5.291, 11.727], [8.541, 6.213, 13.955], [3.887, 2.306, 24.146], [7.143, 5.587, 14.514], [2.598, 4.06, 24.516], [5.455, 7.625, 18.973], [1.222, 4.058, 23.046], [0.1, 9.309, 22.749], [7.879, 5.802, 22.555], [7.874, 9.303, 22.555], [6.645, 0.565, 20.816], [3.884, 9.306, 24.147], [1.554, 2.103, 18.875], [5.353, 5.807, 22.748], [5.038, 7.556, 24.567], [4.172, 2.239, 18.834], [2.626, 9.307, 22.563], [6.518, 1.959, 16.415], [6.639, 7.618, 20.873], [0.451, 4.004, 18.902], [9.2, 0.523, 20.836], [7.844, 7.555, 24.508], [6.794, 2.112, 18.676], [5.786, 7.517, 16.849], [1.221, 7.559, 23.048], [6.767, 5.978, 18.887], [2.593, 0.557, 24.518], [2.863, 9.258, 20.399], [9.154, 7.611, 20.6], [3.89, 5.806, 24.144], [1.492, 9.511, 18.977], [6.473, 4.058, 23.041], [0.106, 7.362, 16.965], [10.284, 7.559, 24.571], [5.04, 4.057, 24.568], [2.596, 7.56, 24.519], [9.501, 5.318, 19.307], [0.901, 3.978, 16.95], [9.132, 9.306, 24.139], [2.63, 5.81, 22.562], [0.102, 2.309, 22.75], [5.348, 9.309, 22.751], [7.063, 4.004, 20.808], [9.134, 2.308, 24.139], [5.311, 0.48, 19.046], [0.151, 0.564, 19.4], [5.036, 0.558, 24.57], [2.89, 2.29, 20.441], [7.842, 0.559, 24.504], [10.283, 0.558, 24.568], [5.107, 5.757, 16.398], [4.186, 9.292, 18.78], [7.845, 4.06, 24.517], [6.732, 9.282, 18.866], [6.466, 0.558, 23.038], [7.876, 2.316, 22.556], [8.068, 9.309, 20.421], [0.105, 5.81, 22.755], [10.287, 4.056, 24.57], [1.437, 0.6, 20.971], [1.219, 0.558, 23.046], [9.134, 5.806, 24.142], [9.415, 9.505, 18.837], [9.852, 5.771, 14.728], [6.468, 7.558, 23.038], [1.554, 7.546, 20.942], [2.814, 5.782, 20.442], [4.007, 7.408, 20.409], [5.842, 3.893, 16.726], [2.628, 2.304, 22.564], [8.004, 5.957, 20.44], [5.35, 2.309, 22.75], [7.965, 2.14, 20.394], [1.403, 3.99, 20.832], [4.592, 1.609, 12.438], [1.641, 5.755, 18.841], [8.238, 8.469, 16.659], [8.662, 5.37, 12.484], [3.612, 5.66, 15.052], [9.563, 2.457, 19.224], [5.539, 4.013, 19.055], [8.439, 2.441, 15.249], [8.734, 10.321, 14.484], [3.96, 0.512, 20.643], [4.306, 5.458, 12.963], [3.974, 4.124, 20.597], [7.09, 9.45, 12.491], [7.505, 3.407, 13.607], [2.529, 1.863, 16.461], [0.266, 7.576, 19.091], [8.658, 7.838, 13.66], [1.087, 5.854, 16.001], [5.795, 2.111, 14.314]]}, "structure_after_r2SCAN": {"cell_angstrom": [10.5, 10.5, 30.0], "elements": "O O O O O O O O Si O Si O O O Si O Si O O Si O Si O O Si Si Si O O O Si O O O Si O Si O O O Si O O O O O O O O Si Si Si Si O Si O O O O Si O O Si O Si O Si O O O Si Si Hf O O Hf Hf O O O O Hf O O O O O Hf O Hf O O O O Hf O O Hf O Hf O Hf O O O O O O Hf O O O O Hf Hf Hf O Hf O O Hf O O O Hf O Hf O O O Hf Hf O O Hf O Hf O O O Hf O Hf O Gd O Ra O O O Gd O O O Gd O O Gd Ra Gd O Gd O", "tags": "0010101011011011001010000001111001010101011010001010001011110011101010112121222212122121111211212112121222112222121121221121221221221121111212111111111111111111111", "positions_angstrom": [[5.346, 7.885, 5.748], [6.791, 5.822, 6.149], [6.296, 8.157, 10.264], [0.037, 2.566, 6.964], [5.469, 6.907, 12.548], [3.437, 4.273, 8.383], [5.736, 3.596, 12.017], [1.665, 0.792, 5.996], [3.355, 9.411, 11.064], [6.786, 2.014, 10.23], [1.586, 2.216, 6.758], [6.962, 4.594, 9.803], [9.59, 9.86, 12.357], [2.336, 8.826, 7.494], [7.994, 1.357, 9.483], [1.792, 3.122, 10.285], [7.77, 0.373, 6.597], [4.191, 5.452, 6.124], [8.566, 1.878, 12.594], [1.474, 7.513, 7.971], [-0.763, 0.23, 16.947], [8.383, 5.905, 6.418], [7.542, 0.557, 8.192], [5.347, 9.317, 7.944], [9.937, 8.491, 6.208], [5.214, 8.133, 9.059], [2.143, 9.734, 6.133], [0.484, 4.006, 12.274], [3.117, 5.077, 17.862], [3.819, 8.491, 9.789], [9.652, 0.932, 11.948], [5.153, 6.782, 8.144], [8.458, 3.424, 8.283], [2.898, 2.887, 12.678], [2.932, 2.97, 9.198], [3.14, 0.471, 10.916], [5.375, 6.476, 6.547], [7.052, -0.057, 16.803], [8.534, 5.994, 8.043], [2.129, 8.547, 11.695], [9.028, 3.075, 6.785], [4.237, 0.271, 16.816], [9.718, 4.822, 10.16], [8.937, 9.77, 6.298], [2.795, 5.944, 11.443], [9.098, 7.178, 5.671], [3.725, 9.862, 5.692], [1.899, 6.135, 7.191], [9.295, 0.954, 10.249], [8.52, 4.809, 9.154], [5.936, 8.275, 11.914], [2.922, 4.879, 6.952], [5.168, 9.394, 6.316], [10.449, 7.977, 7.662], [8.566, 9.108, 13.386], [0.84, 8.941, 5.429], [4.715, 9.419, 12.04], [0.685, 1.441, 12.066], [0.279, 6.646, 11.724], [1.501, 2.839, 11.869], [6.382, 10.398, 5.883], [2.355, 1.893, 8.144], [1.723, 7.072, 11.117], [4.474, 2.854, 9.948], [8.416, 0.438, 16.093], [8.192, 1.866, 6.089], [5.961, 3.453, 10.422], [2.261, 3.598, 6.16], [1.506, 7.196, 9.512], [8.988, 4.465, 5.934], [10.061, 5.205, 11.753], [8.719, 5.921, 13.99], [2.794, 1.712, 24.001], [7.368, 5.337, 14.673], [1.504, 3.466, 24.371], [4.426, 7.152, 18.893], [0.128, 3.464, 22.901], [-0.994, 8.715, 22.605], [6.786, 5.208, 22.411], [6.78, 8.709, 22.41], [5.607, 0.014, 20.696], [2.79, 8.712, 24.002], [0.549, 1.576, 18.835], [4.259, 5.213, 22.603], [3.944, 6.962, 24.422], [3.136, 1.638, 18.737], [1.532, 8.713, 22.419], [5.713, 1.428, 16.442], [5.534, 7.034, 20.735], [-0.598, 3.367, 18.787], [8.169, -0.064, 20.624], [6.75, 6.961, 24.363], [5.8, 1.538, 18.602], [4.736, 7.068, 16.826], [0.127, 6.965, 22.903], [5.658, 5.428, 18.707], [1.499, -0.037, 24.373], [1.793, 8.688, 20.286], [8.019, 7.007, 20.494], [2.796, 5.212, 23.999], [0.469, 8.881, 18.86], [5.379, 3.464, 22.896], [-0.812, 6.669, 16.86], [9.191, 6.965, 24.426], [3.946, 3.463, 24.424], [1.502, 6.966, 24.374], [8.435, 4.683, 19.271], [0.028, 3.365, 16.896], [8.039, 8.712, 23.994], [1.536, 5.216, 22.418], [-0.992, 1.715, 22.605], [4.255, 8.715, 22.606], [5.989, 3.424, 20.689], [8.04, 1.714, 23.995], [4.289, -0.086, 18.952], [-0.863, -0.047, 19.134], [3.942, -0.036, 24.426], [1.832, 1.68, 20.349], [6.749, -0.035, 24.359], [9.189, -0.036, 24.423], [4.366, 5.214, 16.42], [3.148, 8.765, 18.682], [6.752, 3.466, 24.372], [5.68, 8.754, 18.779], [5.372, -0.036, 22.894], [6.782, 1.722, 22.411], [7.04, 8.735, 20.294], [-0.989, 5.216, 22.61], [9.193, 3.462, 24.425], [0.394, -0.014, 20.813], [0.125, -0.036, 22.901], [8.04, 5.212, 23.997], [8.362, 8.862, 18.728], [10.1, 5.289, 14.444], [5.374, 6.964, 22.893], [0.502, 6.947, 20.836], [1.717, 5.195, 20.372], [2.906, 6.786, 20.182], [5.154, 3.371, 16.635], [1.534, 1.71, 22.419], [6.898, 5.358, 20.302], [4.256, 1.715, 22.606], [6.979, 1.548, 20.303], [0.327, 3.431, 20.712], [4.58, 1.49, 12.363], [0.596, 5.162, 18.712], [7.253, 7.776, 16.507], [8.586, 5.297, 12.411], [3.227, 5.268, 14.842], [8.518, 1.874, 19.076], [4.476, 3.416, 18.972], [7.978, 1.958, 15.667], [8.544, 9.98, 14.729], [2.929, -0.075, 20.535], [4.114, 5.183, 12.884], [2.886, 3.553, 20.488], [7.142, 9.107, 12.603], [7.423, 3.147, 13.961], [1.627, 1.288, 16.483], [-0.818, 6.957, 19.003], [8.795, 7.575, 13.834], [0.722, 5.327, 16.402], [5.574, 1.812, 14.278]]}, "run_times": ["melt and quench of 2 cells with the learned potential PET-MAD, 64 runs (163 atoms): 2,218 to 5,334 s each on 4 vCPUs (AMD EPYC, Intel Xeon).", "r²SCAN relaxation in VASP, 128 runs (163 atoms): 1,166 to 4,806 s each on 16 vCPUs (AMD EPYC, Intel Xeon).", "HSE06 single point in VASP, 4 runs (163 atoms): 1,309 to 2,585 s each on 16 vCPUs (AMD EPYC, Intel Xeon)."]}